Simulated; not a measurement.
{"formula": "MnAl", "space_group": "P4/mmm", "property": "surface energy and work function", "of": {"face": "(1 0 0)", "terminations": ["Mn, with Al at 1.39 Å beneath it as cut", "Al, with Mn at 1.39 Å beneath it as cut"]}, "method": {"name": "r²SCAN on a slab", "program": "dft", "known_error": "In our r²SCAN tests on four faces of Fe and Ni, work functions were 0.25 to 1.0 eV too low, and Fe's mean surface energy matched measurement; other magnets' are untested."}, "notes": ["The slab was started in the crystal's magnetic order, and no other was tried at the face.", "The surface stress is rough: in our test on one face of a metal, it went from 0.8 to 1.9 N/m with the mesh and the thickness.", "The moments are sizes, for each element's outermost atoms, however deep those lie. Each is within a sphere whose radius is about 0.4 of its atom's shortest bond, so a change in that bond at the face changes the value by that alone.", "The cut breaks 40.1 Mn–Al (2.66 Å), 10.0 Al–Al (2.78 Å) and 10.0 Mn–Mn (2.78 Å) bonds per nm², for the two new faces together.", "The slab's two sides differ, so its energy and stress are their means, and any pair of numbers is in the order of the terminations.", "The slab is bare and stoichiometric. A learned potential (PET-OMat) chose its cut and starting positions, from which r²SCAN relaxed it, with its middle held. A reconstruction may have been missed, and no other thickness was tried.", "The remaining notes are on the crystal's structure and ground state.", "r²SCAN can give a metal moments that are too large, or that the real one lacks, and can choose the wrong order.", "r²SCAN's large moments on Mn made several metals' volumes over 5% too large in our tests."], "caution": "The crystal's structure or ground state is in some doubt; see the notes after the results.", "values": {"mean_surface_energy_J_per_m2": 1.87, "work_function_eV": [3.9, 3.96], "mean_tensile_surface_stress_averaged_over_directions_N_per_m": 1.2, "outer_atoms_move_out_from_slab_middle_A": [{"Mn": 0.04}, {"Al": -0.03}], "moment_within_spheres_of_topmost_atoms_μB": [{"Mn": 3.9}, {"Mn": 3.32}], "their_moment_within_spheres_in_the_crystal_μB": [{"Mn": 3.16}, {"Mn": 3.16}]}, "structure": {"cell": {"a": 2.784, "c": 3.583}, "sites": [["Mn", "1a", 0, 0, 0], ["Al", "1d", 0.5, 0.5, 0.5]], "relaxed_in": "r²SCAN", "starting_structure": "a calculated one from the Materials Project", "slab": {"atoms": 16, "thickness_A": 11.1, "surface_cell": {"a": 2.78, "b": 7.17, "gamma": 90.0}}}, "ground_state": {"method": "r²SCAN", "program": "dft", "energy_above_hull_meV_per_atom": 0, "magnetic_order": "antiferromagnetic"}, "notes_on_the_results": {"notes": ["Another cut of this face gives 1.91 J/m².", "The remaining notes are on the crystal's structure and ground state.", "The crystal's relaxation began in space group Pm-3m with 2 atoms in the primitive cell, and didn't keep that symmetry.", "Against the structure on which the magnetic orders were first compared, the lowest one's relaxation strains the crystal by up to 16.7%."]}, "run_times": {"this_property": ["The learned potential PET-OMat, first guess at the structure, which DFT may not use (4 atoms): 9 s on 4 vCPUs (Intel Xeon).", "The learned potential PET-OMat, screening and relaxations of candidate slabs, 3 runs (at most 96 atoms): from 19 s (1 face) to 52 s (12 faces) on 16 vCPUs, summing to 95 s.", "r²SCAN relaxation in a fixed cell, 4 runs (spin-polarised, cell with vacuum): from 26 s (8 atoms, 169 k-points, 3 steps) to 3.6 min (16 atoms, 78 k-points, 5 steps) on 16 vCPUs, summing to 8.1 min.", "r²SCAN single point, 3 runs (spin-polarised, cell with vacuum): from 61 s to 87 s (both of those: 16 atoms, 160 k-points) on 16 vCPUs (AMD EPYC), summing to 3.8 min.", "r²SCAN single point, 4 runs (spin-polarised): from 11 s (4 atoms, 4,000 k-points) to 57 s (8 atoms, 400 k-points, cell with vacuum) on 4 vCPUs (AMD EPYC), summing to 2.3 min.", "Together these used 3.7 vCPU-hours.", "These runs were for 4 cuts of its faces together."]}}